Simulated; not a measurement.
{"formula": "Sr3Fe2TeO9", "space_group": "P-3c1", "property": "magnetic ground state among collinear orders", "method": {"name": "r²SCAN+U (U = 2.5 eV on Fe)", "program": "dft", "known_error": "On oxides and halides with a U in our tests, it told rightly whether a magnet has a net moment or is an antiferromagnet in 158 of 184, missed measured ordered moments by 0.3 μB on average, and gave an order to 10 of 11 that really have none. Its competing phases and elements may have used any of our builds. Put on one zero, their energies agreed within 0.13 meV per atom in nine of ten, but about one magnetic run in fifty ended in another state."}, "notes": ["The moments are spins alone, and a site's is that within a sphere whose radius is about 0.4 of its atom's shortest bond.", "A label such as O2 counts that element's sites, in the structure's order.", "The values with spin–orbit coupling rest on a further run, with no atom moved and the spins started along c. All the others leave it out.", "In our tests on oxides, the gap in r²SCAN with a U missed measured ones by 0.5 eV on average, and was about as often too wide as too narrow."], "caution": "Some of these results are doubtful; see the notes after them.", "structure": {"cell": {"a": 5.596, "c": 13.686}, "sites": [["Sr", "2a", 0, 0, 0.25], ["Sr", "4d", "1/3", "2/3", 0.0886], ["Fe", "4d", "1/3", "2/3", 0.3246], ["Te", "2b", 0, 0, 0], ["O", "6f", 0.4642, 0, 0.25], ["O", "12g", 0.1238, 0.3227, 0.9197]], "relaxed_in": "r²SCAN+U (U = 2.5 eV on Fe)", "starting_structure": "a calculated one from the Open Quantum Materials Database"}, "values": {"magnetic_order": "antiferromagnetic", "kind_of_order_is_decided_in_this_method": true, "net_moment_μB_per_formula_unit": 0.0, "site_moments_μB": {"Fe": [3.84, -3.84], "O2": [0.03, -0.03]}, "with_spin_orbit": {"sizes_of_spin_moments_μB": {"Fe": 3.84}}, "without_it_on_the_same_k_points": {"sizes_of_spin_moments_μB": {"Fe": 3.84}}, "list_of_orders": [{"order": "the ground state's order (spins opposed in all of the Fe–Fe pairs at 3.85 Å and all at 5.75 Å)", "energy_meV_per_magnetic_atom": -235}, {"order": "spins opposed in all of the Fe–Fe pairs at 3.85 Å and none at 5.75 Å", "energy_meV_per_magnetic_atom": -225}, {"order": "spins opposed in 2/3 of the Fe–Fe pairs at 3.85 Å and 2/3 at 5.75 Å", "energy_meV_per_magnetic_atom": -170}, {"order": "spins opposed in 2/3 of the Fe–Fe pairs at 3.85 Å and 1/3 at 5.75 Å", "energy_meV_per_magnetic_atom": -165}, {"order": "parallel spins", "energy_meV_per_magnetic_atom": 0}]}, "ground_state": {"method": "r²SCAN+U", "program": "dft", "energy_above_hull_meV_per_atom": 0}, "notes_on_the_results": {"notes": ["By their coarse meshes of k-points, the list's energies can be several meV off.", "Spins are opposed in all of the Fe–Fe pairs at 3.82 Å. The spins form alternating (001) layers, 2.0 to 4.8 Å apart. The pairs that O bridges at over 140° are Fe–O–Fe at 3.82 Å (168°), all opposed.", "This is the lowest state found from ten collinear starts. The list's distances and energies, per Fe, are from rougher runs with fewer k-points, on the structure relaxed from parallel spins. With the two compared states relaxed and with the full k-points, this state lies 244 meV per Fe below parallel spins. The list leaves out further states, from −119 up."]}}